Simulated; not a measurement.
{"formula": "TiNiSn", "space_group": "F-43m", "property": "sound speeds, the Debye temperature, and rough estimates of the thermal conductivity", "method": {"name": "Christoffel's equation for sound, starting from the crystal as relaxed in revPBE+D3", "program": "dft", "run_in": "revPBE+D3", "by_quantity": ["Debye temperature, longitudinal speed of sound, transverse speed of sound: revPBE+D3, from the elastic constants"], "in_general": "The elastic constants, from strained cells in the ground state's own method, give the speeds and the Debye temperature. Cahill's model gives the conductivity of a glass, and Slack's formula a rough one for the crystal, with no scattering calculated and the anharmonicity guessed from Poisson's ratio. In our test on 51 measured crystals, with r²SCAN's elastic constants, Slack's was typically off by a factor of 2.6, either way. The ground state's own program gives the stresses. Our own scripts fit the elastic constants to them, and apply the published formulas."}, "values": {"longitudinal_sound_speed_of_a_polycrystal_in_km/s": 5.7, "shear_sound_speed_of_a_polycrystal_in_km/s": 3.21, "Debye_mean_of_the_sound_speeds_in_km/s": 3.57, "highest_sound_speed_in_any_direction_in_km/s": 5.79, "lowest_sound_speed_in_any_direction_in_km/s": 3.13, "acoustic_impedance_of_a_polycrystal_in_MRayl": 42.5, "Debye_temperature_from_the_elastic_constants_in_K": 415, "least_lattice_thermal_conductivity_at_300_K_by_Cahill's_model_in_W/(m_K)": 0.91, "lattice_thermal_conductivity_at_300_K_by_Slack's_formula_in_W/(m_K)": 27.6}, "structure": {"cell": {"a": 5.851}, "sites": [["Ti", "4a", 0, 0, 0], ["Ni", "4c", 0.25, 0.25, 0.25], ["Sn", "4b", 0.5, 0.5, 0.5]], "relaxed_in": "revPBE+D3", "starting_structure": "a calculated one from the Materials Project"}, "notes_on_the_results": {"notes": ["Sound, from the elastic constants by the DFT code's revPBE+D3: in a polycrystal 5.70 km/s lengthwise and 3.21 in shear, from a bulk modulus of 140 GPa, a shear modulus of 76.8 GPa and a density of 7.47 g/cm³. Its acoustic impedance is 42.5 MRayl.", "The three waves' speeds in km/s are 5.79, 3.13 and 3.13 along a. Over all directions they range from 3.13 to 5.79.", "Debye temperature: 415 K, from a mean speed of 3.57 km/s, which is over the single crystal's directions and weights the slowest waves most.", "Cahill's model gives 0.91 W/(m K) at 300 K for the conductivity that its lattice would have as a glass, which is roughly the least that it could have.", "Slack's formula gives 28 W/(m K) at 300 K, for 3 atoms in the primitive cell and a Grüneisen parameter of 1.59, which is only guessed from Poisson's ratio, 0.27. No scattering of phonons was calculated."]}, "run_times": {"this_calculation": ["revPBE+D3 relaxation in a fixed cell for the elastic constants, 2 runs (3 atoms, 18×18×18 k-mesh, 4 steps): 19 to 30 s each on 16 vCPUs (AMD EPYC)."]}}